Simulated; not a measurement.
{"formula": "RbGaHfBr6", "space_group": "P-31c", "property": "spin–orbit splittings at the band edges", "method": {"name": "r²SCAN with spin–orbit coupling", "program": "dft", "known_error": "In our tests on 11 semiconductors with no atom heavier than tellurium, r²SCAN's split-off energies were typically 5% under the measured ones (in Carrier and Wei, arXiv:cond-mat/0403409), while its gaps are usually too narrow, and its spin splittings have had only one test against measurement (Sakano et al., arXiv:1205.3005)."}, "notes": ["The bands, and so the gap, were made self-consistent with spin–orbit coupling, with no atom moved.", "The crystal has an inversion, which with time reversal keeps every level twofold, so no band's spins are split.", "Coordinates of k are in the reciprocal axes of the conventional cell.", "The remaining notes are on the crystal's structure and ground state.", "The gap of a halide in r²SCAN+rVV10 is typically 25 to 35% too narrow, by our tests.", "With spin–orbit coupling a gap in r²SCAN+rVV10 is usually too narrow, so it needn't be nearer the real one than the gap without."], "structure": {"cell": {"a": 7.555, "c": 13.275}, "sites": [["Rb", "2b", 0, 0, 0], ["Ga", "2c", "1/3", "2/3", 0.25], ["Hf", "2d", "2/3", "1/3", 0.25], ["Br", "12i", 0.0434, 0.3936, 0.6359]], "relaxed_in": "r²SCAN+rVV10", "starting_structure": "a calculated one from the Alexandria database"}, "values": {"r²SCAN_gap_without_the_coupling_eV": 2.95, "r²SCAN_gap_with_the_coupling_eV": 2.8, "valence_top_at": "H", "conduction_bottom_at": "near k = (0.29, −0.13, 0.08)", "valence_spin_splitting_meV": 0, "valence_spin_splitting_coefficient_α_eV_Å": 0, "conduction_spin_splitting_meV": 0, "conduction_spin_splitting_coefficient_α_eV_Å": 0}, "ground_state": {"method": "r²SCAN+rVV10", "program": "dft", "energy_above_hull_meV_per_atom": 72, "magnetic_order": "none"}, "notes_on_the_results": {"notes": ["Without the coupling, neither edge is a threefold level that lies clear of the other bands, so no split-off energy is given."]}, "run_times": {"this_property": ["r²SCAN single point, 2 runs (18 atoms): 16 s (18 k-points) and 27 s (75 k-points) on 4 vCPUs (Intel Xeon).", "r²SCAN single point with band energies, 2 runs (18 atoms, 18 k-points): 12 s (bands at 27 k-points) and 15 s (bands at 20 k-points) on 16 vCPUs (Intel Xeon).", "r²SCAN+SOC single point with band energies (18 atoms, 18 k-points, with a search for the band edges over many further k-points): 23 s on 16 vCPUs (Intel Xeon).", "Together these used 16 vCPU-minutes."]}}